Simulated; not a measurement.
{"formula": "P2Se5", "space_group": "P2_1/c", "property": "the band gap in LAK, TASK, mTASK or HLE17, semilocal stand-ins for a hybrid", "method": {"name": "a meta-GGA made for gaps, starting from the crystal as relaxed in r²SCAN+rVV10", "program": "VASP 6.6.1", "settings": {"functional": "LAK"}, "run_in": "LAK", "in_general": "Each meta-GGA is self-consistent on the ground state's structure and magnetic order, without spin–orbit coupling. Against measured gaps, our mean signed errors for s–p semiconductors and for insulators over 4.5 eV were: TASK +0.1 and −0.5 eV, mTASK +0.4 and +0.5, LAK −0.2 and −2.4, HLE17 −0.3 and −1.7, and r²SCAN −0.6 and −2.5. All were low for oxides with empty d shells, and TASK averaged −0.7 in oxides and fluorides. VASP gives the levels, and our own scripts find the band edges. Any check in GPAW calls Libxc through a wrapper of our own for LAK and HLE17, and makes some of its PAW files afresh."}, "values": {"band_gap_in_LAK_in_eV": 1.58, "excess_of_the_least_direct_gap_over_the_band_gap_in_LAK_in_eV": 0}, "structure": {"cell": {"a": 6.954, "b": 20.427, "c": 5.768, "beta": 113.88}, "sites": [["P", "4e", 0.2228, 0.0475, 0.2989], ["P", "4e", 0.2289, 0.1661, 0.7131], ["Se", "4e", 0.0563, 0.692, 0.1417], ["Se", "4e", 0.0667, 0.6058, 0.432], ["Se", "4e", 0.2303, 0.055, 0.693], ["Se", "4e", 0.4906, 0.6916, 0.872], ["Se", "4e", 0.4885, 0.6053, 0.157]], "relaxed_in": "r²SCAN+rVV10", "starting_structure": "a measured one from the Crystallography Open Database"}, "notes_on_the_results": {"notes": ["Band gap in LAK, by VASP, on the structure that r²SCAN+rVV10 gave: 1.58 eV, direct, at a point near k = (0, 0, 0.45). Here k is in the reciprocal axes of the conventional cell.", "Band gap in r²SCAN+rVV10 itself, by our DFT code in the ground state: 1.34 eV, indirect, from a point near k = (0.04, 0.01, −0.45) to a point near k = (0.07, 0.01, 0.4)."]}, "run_times": {"this_calculation": ["VASP, LAK ground state and band-edge search (28 atoms, 16 k-points): 23 min on 16 vCPUs (AMD EPYC)."]}}